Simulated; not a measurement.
{"formula": "V6GaSb", "space_group": "Pm-3", "property": "orbital make-up of the electronic states", "method": {"name": "r²SCAN, with Löwdin's projections of the states", "program": "our DFT code", "known_error": "In our tests on 61 crystals, our DFT code and VASP agreed within 0.05 eV on a centre and 1 point on a share nine times in ten, but another choice of orbitals often changes a share by 10 to 60% of itself, and typically moves a centre by 0.1 eV, or by 0.3 for an early metal's d and 0.7 for a metal's p."}, "notes": ["Our DFT code projects the states on free atoms' orbitals, made orthogonal by Löwdin's method, and our own script averages over energy, so counts and shares are approximate.", "A shell's centre is the mean energy of the middle 80% of its filled states, over all its element's atoms, and its marks are the means around their 10% and 90% points. Its count includes its share of the bonds, so a formally empty shell has one too.", "Energies are from the Fermi level, and states are counted down to −17 eV. A shell may have gaps between its marks, so its centre is a mean and needn't be a level. Weight in a distant band can pull a mark far out, and the centre too.", "Densities of states are of both spins, and are converged to about 5%, except beside narrow peaks and in dips. Those at the Fermi level are averaged over about 0.1 eV, so beside a steep edge they take in its tail.", "The rest of the states lies in shells that aren't named, such as most elements' outer s, or in no orbital, as between the atoms. Most metals' empty p shells aren't projected on, so their neighbours' counts and shares take in part of that weight.", "These states are calculated without spin–orbit coupling, which would split Sb 5p.", "The remaining notes are on the crystal's structure and ground state.", "r²SCAN can give a metal moments that are too large, or that the real one lacks, and can choose the wrong order."], "caution": "The crystal's structure or ground state is in some doubt; see the notes after the results.", "values": {"filled_shells": {"V 3d": {"electrons_per_atom": 4.0, "centre_eV": -1.41, "lower_mark_eV": -3.6, "upper_mark_eV": -0.2}, "Ga 4s": {"electrons_per_atom": 1.2, "centre_eV": -7.16, "lower_mark_eV": -7.8, "upper_mark_eV": -4.7}, "Ga 4p": {"electrons_per_atom": 2.8, "centre_eV": -2.65, "lower_mark_eV": -4.9, "upper_mark_eV": -1.0}, "Sb 5s": {"electrons_per_atom": 1.4, "centre_eV": -10.99, "lower_mark_eV": -11.4, "upper_mark_eV": -7.8}, "Sb 5p": {"electrons_per_atom": 3.7, "centre_eV": -4.48, "lower_mark_eV": -5.6, "upper_mark_eV": -1.9}}, "states_at_the_fermi_level_per_eV_per_atom": 1.24, "mean_states_per_eV_per_atom_in_ranges_from_the_fermi_level": {"−1.5 to 0 eV": 1.22, "−0.3 to 0 eV": 1.5, "0 to 0.3 eV": 0.86, "0 to 1.5 eV": 0.7}, "shares_at_the_fermi_level_percent": {"V 3d": 89, "Ga 4p": 2, "Sb 5p": 1, "the rest": 7}, "states_at_the_fermi_level_per_eV_per_atom_of_its_element": {"V 3d": 1.47, "Ga 4s": 0.018, "Ga 4p": 0.22, "Sb 5s": 0.013, "Sb 5p": 0.13}}, "structure": {"cell": {"a": 4.845}, "sites": [["V", "6f", 0.2419, 0, 0.5], ["Ga", "1a", 0, 0, 0], ["Sb", "1b", 0.5, 0.5, 0.5]], "relaxed_in": "r²SCAN", "starting_structure": "a calculated one from the Materials Project"}, "ground_state": {"method": "r²SCAN", "program": "our DFT code", "energy_above_hull_meV_per_atom": 47, "magnetic_order": "ferrimagnetic"}, "notes_on_the_results": {"notes": ["Within 1.5 eV of the Fermi level the density of states, per eV and atom and averaged over about 0.1 eV, is highest (1.56) at −0.25 eV. It stays above half of that from −2.33 to +0.18 eV, which reaches beyond those 1.5 eV. Within 1.5 eV of the Fermi level it is lowest (0.42) at +0.45 eV.", "The remaining notes are on the crystal's structure and ground state.", "In its magnetic order, a distortion strains the crystal by up to 0.5% and shifts atoms by up to 0.02 Å, which is averaged out in the structure that is given."]}, "run_times": {"this_property": ["Our DFT code, r²SCAN single point with density of states (16 atoms, 200 k-points, 1,400-point k-mesh for the density of states, spin-polarised): 2.1 min on 16 vCPUs (AMD EPYC)."]}}